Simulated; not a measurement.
{"formula": "Ca2Ir2Pt", "space_group": "Immm", "property": "Mössbauer parameters", "of": {"nucleus": "193Ir"}, "method": {"name": "r²SCAN", "program": "dft", "known_error": "These runs use's own PAW data, which differ from the ground state's."}, "notes": ["Spin–orbit coupling is left out, which can move the gradients at and beside Ir and Pt. In our tests it moved some heavy elements' by next to nothing, and Bi's in Bi₂Se₃ by over half."], "values": {"sites": {"Ir": {"isomer_shift_mm_per_s": 2.02, "quadrupole_splitting_mm_per_s": -2.99, "Vzz_1e21_V_per_m2": -19.3, "asymmetry": 0.12, "Vzz_axis": "along a"}}}, "structure": {"cell": {"a": 4.662, "b": 4.97, "c": 8.935}, "sites": [["Ca", "4i", 0, 0, 0.3055], ["Ir", "4g", 0, 0.257, 0], ["Pt", "2b", 0, 0.5, 0.5]], "relaxed_in": "r²SCAN", "starting_structure": "a calculated one from the Alexandria database"}, "ground_state": {"method": "r²SCAN", "program": "dft", "energy_above_hull_meV_per_atom": 81, "magnetic_order": "none"}, "notes_on_the_results": {"notes": ["The parameters are for atoms at rest. Velocities are for the γ ray of 73 keV. The splitting has the sign of eQVzz, for the ground level's tabulated quadrupole moment Q of +751 mb (Stone, IAEA, INDC(NDS)-0833, 2021).", "By Löwdin's projections in the DFT code, Ir's d orbitals hold 8.05 electrons, and dxy + dx²−y² − (dxz + dyz)/2 − dz² is −0.07, with z along the axis of Vzz. These counts move charge from anions to cations, so they compare only between sites with like neighbours, and to about 0.03 electron. A positive imbalance makes Vzz more positive, but uneven p orbitals, which aren't counted, often outweigh it.", "The isomer shift is against Ir metal, from the density at the nucleus by a straight line that is fitted to the measured shifts of 7 sites. So few sites make the known error itself unsure, and five of them are complex ions, which we calculated in salts of our own choice."]}, "run_times": {"this_property": ["r²SCAN single point with electric field gradients (5 atoms, 3,888 k-points): 2.1 min on 4 vCPUs (Intel Xeon).", "r²SCAN single point with electric field gradients on a coarser k-mesh as a check (5 atoms, 2,000 k-points): 64 s on 4 vCPUs (Intel Xeon).", "r²SCAN single point (5 atoms, 864 k-points): 18 s on 4 vCPUs (AMD EPYC).", "Together these used 14 vCPU-minutes."]}}